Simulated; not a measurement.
{"formula": "KLiPuCl5", "space_group": "C2/c", "property": "relaxed structure and formation energy", "method": {"name": "r²SCAN+U (U = 1 eV on Pu)", "program": "dft", "known_error": "On 18 oxides and halides of Np and Pu in our tests, each left out of the fit of its elements' energies, it missed measured formation enthalpies by 0.04 eV per atom on average, but, partly against estimated enthalpies, it put some halides 0.05 to 0.27 too low."}, "notes": ["A learned potential took the relaxation's first steps, and DFT finished it. No distortion of lower symmetry was looked for, except any that an order of spins or orbitals brings, so the crystal may be unstable against one.", "The values with spin–orbit coupling rest on a further run, with no atom moved and the spins started along c. All the others leave it out.", "The hull is built from a list of measured and predicted phases of these elements, in the same method. Most of those were relaxed by a learned potential and then loosely by DFT, which in a few left the potential's cell as it was.", "The energies of the metals with a U, and of O₂, F₂ and Cl₂, each have a shift that is fitted to measured formation enthalpies.", "The density takes Pu's mass number as 244.", "A label such as Cl1 counts that element's sites, in the structure's order.", "The formation energy is relative to bcc K, bcc Li, Pu's fitted energy and Cl₂'s fitted energy.", "Our list of phases has no other structure of this formula, so none was compared.", "The moments on plutonium are the spins alone, without the orbital moment, which opposes the spin and is usually as large or larger. The real moments on plutonium, and their order, may be quite different, or they may vanish. With five 5f electrons plutonium's real moment is about 1 μB at most, and with six it is zero, so a larger spin here doesn't mean a larger real moment.", "Plutonium has no stable isotope, so this crystal is radioactive.", "The formation energy isn't corrected for spin–orbit coupling.", "In our tests on NpO₂ and PuO₂, the gap in r²SCAN+U was 0.9 to 1.4 eV too narrow (against the measured gaps in McCleskey et al., J. Appl. Phys. 113, 013515, 2013).", "With spin–orbit coupling a gap in r²SCAN+U is usually too narrow, so it needn't be nearer the real one than the gap without.", "r²SCAN+U can choose the wrong magnetic order, or give one to a crystal that really has none."], "caution": "Some of these results are doubtful; see the notes after them.", "structure": {"cell": {"a": 8.782, "b": 12.032, "c": 9.999, "beta": 112.89}, "sites": [["K", "4e", 0, 0.3568, 0.25], ["Li", "4e", 0, 0.6895, 0.25], ["Pu", "4a", 0, 0, 0], ["Cl", "4e", 0, 0.097, 0.25], ["Cl", "8f", 0.1223, 0.1991, 0.624], ["Cl", "8f", 0.183, 0.4326, 0.932]], "relaxed_in": "r²SCAN+U (U = 1 eV on Pu)", "before_relaxation": {"source": "a calculated one from the Alexandria database", "space_group": "C2/c", "cell": {"a": 8.903, "b": 12.13, "c": 10.124, "beta": 113.37}, "sites": [["K", "4e", 0, 0.3511, 0.25], ["Li", "4e", 0, 0.6897, 0.25], ["Pu", "4a", 0, 0, 0], ["Cl", "4e", 0, 0.0872, 0.25], ["Cl", "8f", 0.1165, 0.1996, 0.6187], ["Cl", "8f", 0.1854, 0.4354, 0.9258]]}}, "values": {"formation_energy_eV_per_atom": -2.289, "energy_above_hull_meV_per_atom": 42, "band_gap_eV": 2.0, "gap_is_direct": true, "least_direct_gap_eV": 2.0, "density_g_per_cm3": 3.19, "volume_Å3_per_atom": 30.42, "magnetic_order": "ferromagnetic", "kind_of_order_is_decided_in_this_method": false, "net_moment_μB_per_formula_unit": 5.0, "band_gap_with_spin_orbit_eV": 1.85, "dimensions_of_bonding": 3, "is_polar": false, "nearest_neighbours_Å": {"Li–Cl": 2.36, "Pu–Cl": 2.72, "K–Cl": 3.13}, "neighbours": {"K": "5 Cl (3 at 3.13 and 2 at 3.17 Å)", "Li": "4 Cl (2 at 2.36 and 2 at 2.40 Å) [LiCl₄ tetrahedron, angles 105 to 116°]", "Pu": "6 Cl (4 at 2.72 and 2 at 2.76 Å) [PuCl₆ octahedron, angles 84 to 96°]", "Cl1": "2 Pu at 2.76 Å (130° apart) and 1 K at 3.13 Å", "Cl2": "1 Li at 2.36 Å, 1 Pu at 2.72 Å and 1 K at 3.13 Å", "Cl3": "1 Li at 2.40 Å, 1 Pu at 2.72 Å and 1 K at 3.17 Å"}, "lowest_mixture_of_other_formulas": [{"formula": "K2PuCl5", "space_group": "Pnma", "share_of_atoms": 0.5, "formation_energy_eV_per_atom": -2.403, "structure_is_from": "the Materials Project"}, {"formula": "LiCl", "space_group": "Fm-3m", "share_of_atoms": 0.25, "formation_energy_eV_per_atom": -2.059, "structure_is_from": "the Materials Project"}, {"formula": "PuCl3", "space_group": "P6_3/m", "share_of_atoms": 0.25, "formation_energy_eV_per_atom": -2.461, "structure_is_from": "the Materials Project"}], "energy_above_that_mixture_meV_per_atom": 42}, "notes_on_the_results": {"notes": ["Through its 4 Cl, Li shares corners with 4 Pu. Through its 6 Cl, Pu shares corners with 4 Li and 2 Pu (Pu–Cl–Pu 130°). That count leaves out K.", "The magnetic order is undecided, since the lowest states are too close to rank with confidence.", "Occupations of the f shells' natural orbitals, out of 1 for each spin, with U = 1 eV on Pu: Pu, majority 1.00, 0.99 × 4, 0.07 × 2 and minority 0.04 × 2, 0.03, 0.02, 0.01 × 2, 0.00. These 5f orbitals are found without spin–orbit coupling, which would mix them, so the real states are combinations of them.", "The electrons with a U may settle in several states, and this is the lowest that a search found in this cell.", "The band gap is direct, at the zone-boundary point k = (0, 1, 0). Both edges of the gap belong to the majority spin. The valence bands are as high at the zone-boundary point k = (0.5, 0.5, 0), to within 0.01 eV. Here k is in the reciprocal axes of the conventional cell."]}, "run_times": {"relaxation_and_ground_state": ["The learned potential PET-OMat, first guess at the structure, which DFT may not use (16 atoms): 10 s on 4 vCPUs (Intel Xeon).", "r²SCAN+U single point, 11 runs (16 atoms, spin-polarised): from 22 s (12 k-points, light settings) to 1.7 min (3×3×3 k-mesh) on 4 vCPUs (Intel Xeon), summing to 9.0 min.", "r²SCAN+U single point, 11 runs (spin-polarised): from 18 s (32 atoms, 8 k-points, light settings) to 3.6 min (64 atoms, 8 k-points, light settings) on 16 vCPUs, summing to 17 min.", "r²SCAN+U search for the lowest filling of the orbitals, 2 runs (16 atoms, 9 k-points, spin-polarised, light settings): 29 s to 1.8 min each on 4 vCPUs (Intel Xeon).", "r²SCAN+U relaxation (16 atoms, 3×3×3 k-mesh, spin-polarised, 8 steps): 3.5 min on 16 vCPUs (Intel Xeon).", "r²SCAN+U single point with band energies, 3 runs (16 atoms, spin-polarised): from 23 s (16 k-points, bands at 10 k-points) to 2.6 min (96 k-points, bands at 55 k-points) on 16 vCPUs, summing to 3.8 min.", "r²SCAN+U+SOC single point with band energies, 2 runs (16 atoms, 16 k-points): 2.4 min (bands at 10 k-points) and 16 min (with a search for the band edges over many further k-points) on 16 vCPUs (Intel Xeon).", "Together these used 12 vCPU-hours."]}}